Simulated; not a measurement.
{"formula": "Sc5Te", "space_group": "P4/mmm", "property": "a calculation that gave no result", "of": {"calculation": "magnetocrystalline anisotropy", "settings": {"functional": "r2SCAN", "self-consistent": false}}, "method": {"name": "magnetocrystalline anisotropy, for the crystal as relaxed in r²SCAN", "program": "dft"}, "caution": "The crystal's structure or ground state is in some doubt; see the notes after the results.", "structure": {"cell": {"a": 3.795, "c": 10.02}, "sites": [["Sc", "1a", 0, 0, 0], ["Sc", "2g", 0, 0, 0.3441], ["Sc", "2h", 0.5, 0.5, 0.1678], ["Te", "1d", 0.5, 0.5, 0.5]], "relaxed_in": "r²SCAN", "starting_structure": "a calculated one from the Alexandria database"}, "ground_state": {"method": "r²SCAN", "program": "dft", "energy_above_hull_meV_per_atom": 87, "magnetic_order": "ferrimagnetic", "kind_of_order_is_decided_in_this_method": false}, "notes_on_the_results": {"notes": ["The anisotropy is not settled, since the spins' response to spin–orbit coupling could not be solved.", "The remaining notes are on the crystal's structure and ground state.", "The magnetic order is undecided, since the lowest states are too close to rank with confidence. DFT often gives a metal weak moments that the real one lacks, so this one's may not be real.", "In its magnetic order, a distortion strains the crystal by up to 0.3% and shifts atoms by up to 0.07 Å, which is averaged out in the structure that is given."]}, "run_times": {"this_calculation": ["r²SCAN single point with force-theorem magnetic anisotropy, stopped by an error (12 atoms, 150 k-points, spin-polarised): 73 s on 16 vCPUs (AMD EPYC)."]}}